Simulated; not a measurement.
{"material": "amorphous Si₄₀C₃₅N₂₅ at 2.489 g/cm³", "family": "covalent amorphous films", "design": {"base": "Si", "second": "N", "second_percent": 25, "third": "C", "third_percent": 35, "fourth": null, "fourth_percent": 0, "packing": 87}, "nominal_atomic_percent": {"C": 35.0, "N": 25.0, "Si": 40.0}, "method": "One cell of this glass, which learned potentials quenched from the melt and DFT then relaxed. One cell's values scatter about the glass's. Springs hindered gas molecules from forming while it was hot, and where there is Si they also hinder any O from bonding to C or H. The density is an input. So fast a quench leaves far more dangling bonds than a real film has, and the composition may really crystallise or unmix. VASP then calculated the cells in r²SCAN+rVV10 at one k-point, without spin. A cell counts as relaxed if no force is over 0.15 eV/Å. A learned potential proposes how the ions follow a strain or a field, and directions in which it slides are pinned. That can leave one cell's modulus a fifth too high. The moduli are Voigt's averages, an upper bound. Neighbours are counted within 0.4 Å of the sum of their covalent radii but not across four-membered rings, and their means are over the atoms other than hydrogen. The mean bond length averages each kind of bond's median, and leaves out bonds to hydrogen. The formation energy is from the elements' crystals and molecules, whose runs had their own cutoff and k-meshes, with no correction. The electrons' responses are plain r²SCAN's. The spectrum is of independent electrons on a finer mesh, with the empty bands raised by HSE06's shift. The index is at 633 nm, from ε∞ in a finite field, with that spectrum's dispersion. A defect's absorption can pull a cell's index below √ε∞.", "check_against_measurements": {"summary": "Against measurements on deposited films, at their measured densities, this method's mean error, and its root-mean-square error in a change, were: Young's modulus 15% high and 31% (9 cases, and 4 with no value); index 31% high and 76% (10 cases, and 7 with no value); dielectric constant κ 4% low and 23% (13 cases, and 1 with no value). Over amorphous materials of all sorts, they were 1% high and 2% for 50 bond lengths, and 1% high and 13% for 53 coordination numbers. The index did no better than predicting no change. No formation energy or thermal conductivity was compared.", "properties": {"Young's modulus": {"bar": "missed, with an error in a change of 31%, against a bar of 22% and 143% for predicting no change", "least_change_taken_as_resolved": "37%"}, "dielectric constant κ": {"bar": "missed, with an error in a change of 23%, against a bar of 15% and 40% for predicting no change", "least_change_taken_as_resolved": "27%"}, "mean bond length": {"bar": "missed, with an error in a change of 2.7% among films, against a bar of 2% and 22% for predicting no change", "least_change_taken_as_resolved": "4%"}, "mean coordination number": {"bar": "missed, with an error in a change of 13% (15% among films), against a bar of 10% and 69% for predicting no change", "least_change_taken_as_resolved": "17%"}}, "failed": {"refractive index": "an error in a change of 76%, against a bar of 3.5% and 18% for predicting no change"}}, "atoms_in_the_cell": {"C": 34, "N": 24, "Si": 39}, "density_g_per_cm3": 2.489, "youngs_modulus_gpa": 199.599, "mean_coordination": 3.402, "mean_bond_length_angstrom": 1.806, "formation_energy_ev_per_atom": -0.142, "pressure_gpa": -4.712, "bulk_modulus_gpa": 131.097, "shear_modulus_gpa": 80.08, "hse06_gap_between_levels_at_gamma_ev": 1.46, "failures": ["It gave no response to a field. Its ε∞ was very uneven or far too large, as a level in the gap can make it, and is left out."], "structure_from_the_learned_potential": {"cubic_cell_side_angstrom": 10.707, "positions_angstrom": {"C": [[9.519, 3.736, 3.773], [6.019, 6.808, 6.706], [7.288, 5.678, 4.284], [5.599, 0.073, 9.333], [8.867, 6.491, 7.14], [9.071, 9.982, 7.379], [0.397, 1.707, 2.345], [9.52, 2.877, 7.158], [10.177, 9.756, 3.648], [2.826, 2.714, 7.152], [1.547, 10.606, 6.99], [0.294, 4.145, 4.267], [3.564, 2.933, 0.087], [0.461, 7.291, 5.365], [4.794, 3.086, 10.643], [0.913, 7.951, 6.436], [3.774, 3.49, 7.293], [3.498, 7.654, 8.482], [6.326, 0.024, 10.542], [8.288, 0.155, 6.856], [9.342, 6.632, 8.258], [9.205, 5.125, 10.686], [2.697, 9.951, 6.87], [10.538, 2.353, 7.904], [7.635, 2.657, 1.377], [2.976, 8.05, 9.681], [7.513, 1.14, 6.478], [0.659, 1.616, 5.082], [4.725, 0.615, 5.138], [5.184, 0.107, 8.181], [10.203, 6.593, 2.978], [6.163, 6.741, 3.678], [10.135, 4.063, 10.478], [2.237, 2.735, 0.272]], "N": [[5.483, 5.237, 8.762], [5.129, 4.169, 2.654], [3.535, 7.512, 5.386], [6.695, 3.83, 6.607], [7.129, 2.772, 9.152], [5.805, 7.821, 10.075], [8.508, 8.585, 10.101], [6.584, 2.539, 4.12], [4.812, 4.801, 5.216], [1.575, 5.568, 1.121], [8.961, 0.846, 9.924], [1.989, 7.863, 2.077], [8.247, 8.047, 4.729], [4.349, 6.5, 1.328], [4.152, 9.342, 1.333], [7.181, 10.351, 4.036], [2.451, 10.638, 3.265], [1.568, 10.21, 0.614], [0.208, 9.513, 8.994], [2.658, 5.497, 3.563], [6.801, 9.102, 1.83], [0.183, 7.642, 0.047], [5.026, 1.113, 2.372], [3.057, 2.682, 3.745]], "Si": [[5.506, 10.395, 1.504], [5.719, 5.74, 2.1], [9.47, 7.025, 10.017], [5.377, 6.983, 8.498], [0.942, 5.861, 4.163], [8.766, 5.329, 3.16], [8.76, 0.102, 3.561], [5.247, 4.661, 7.093], [0.129, 9.448, 7.264], [3.778, 1.036, 3.665], [6.472, 4.077, 4.906], [7.659, 4.603, 0.932], [6.011, 2.604, 2.46], [1.156, 4.177, 0.324], [9.237, 2.226, 2.595], [9.26, 9.939, 9.265], [7.483, 1.58, 10.438], [1.27, 8.901, 10.169], [1.3, 1.717, 6.855], [0.75, 0.319, 3.67], [4.94, 6.709, 5.213], [2.771, 8.052, 6.741], [7.651, 6.768, 5.809], [4.329, 7.921, 0.303], [2.832, 6.321, 2.066], [6.464, 0.966, 4.942], [6.987, 8.891, 0.077], [10.075, 2.94, 5.358], [9.891, 8.05, 4.206], [7.025, 8.578, 3.537], [4.255, 0.148, 6.703], [10.247, 2.091, 9.79], [3.818, 4.232, 3.849], [6.062, 4.029, 9.826], [0.564, 6.962, 1.534], [7.661, 2.737, 7.483], [1.119, 1.261, 0.634], [2.53, 9.524, 1.926], [1.324, 2.723, 3.693]]}}, "structure_relaxed_by_dft": {"cubic_cell_side_angstrom": 10.707, "positions_angstrom": {"C": [[9.513, 3.735, 3.768], [5.97, 6.729, 6.709], [7.284, 5.67, 4.271], [5.644, 0.065, 9.333], [8.833, 6.447, 7.15], [9.087, 10.006, 7.386], [0.37, 1.683, 2.36], [9.55, 2.914, 7.177], [10.145, 9.749, 3.64], [2.815, 2.881, 7.149], [1.607, 10.651, 7.009], [0.296, 4.147, 4.26], [3.515, 2.917, 0.104], [0.442, 7.297, 5.36], [4.709, 3.122, 10.522], [0.897, 7.95, 6.449], [3.768, 3.656, 7.301], [3.497, 7.625, 8.479], [6.336, 0.037, 10.558], [8.303, 0.176, 6.858], [9.299, 6.603, 8.276], [9.209, 5.067, 10.692], [2.739, 9.917, 6.908], [10.574, 2.364, 7.909], [7.633, 2.635, 1.379], [2.96, 8.052, 9.675], [7.524, 1.16, 6.491], [0.687, 1.62, 5.084], [4.71, 0.651, 5.164], [5.26, 0.057, 8.169], [10.185, 6.593, 2.952], [6.181, 6.724, 3.66], [10.138, 4.037, 10.445], [2.2, 2.71, 0.298]], "N": [[5.599, 5.276, 8.796], [5.131, 4.14, 2.605], [3.519, 7.51, 5.367], [6.709, 3.834, 6.609], [7.153, 2.772, 9.169], [5.797, 7.857, 10.076], [8.499, 8.572, 10.12], [6.605, 2.535, 4.13], [4.823, 4.784, 5.167], [1.58, 5.58, 1.085], [8.977, 0.827, 9.943], [1.987, 7.855, 2.083], [8.215, 8.052, 4.757], [4.351, 6.502, 1.305], [4.141, 9.347, 1.345], [7.146, 10.35, 4.048], [2.435, 10.634, 3.268], [1.546, 10.195, 0.628], [0.198, 9.518, 8.996], [2.662, 5.481, 3.53], [6.803, 9.121, 1.844], [0.188, 7.633, 0.033], [5.026, 1.113, 2.378], [3.061, 2.674, 3.735]], "Si": [[5.491, 10.395, 1.513], [5.681, 5.728, 2.104], [9.469, 7.037, 10.024], [5.364, 7.0, 8.528], [0.953, 5.869, 4.167], [8.766, 5.319, 3.171], [8.728, 0.09, 3.545], [5.32, 4.759, 7.103], [0.176, 9.509, 7.257], [3.766, 1.027, 3.675], [6.478, 4.07, 4.908], [7.665, 4.553, 0.958], [6.029, 2.58, 2.48], [1.183, 4.206, 0.247], [9.234, 2.22, 2.604], [9.248, 9.922, 9.261], [7.504, 1.574, 10.447], [1.272, 8.901, 10.152], [1.367, 1.76, 6.852], [0.728, 0.315, 3.69], [4.899, 6.672, 5.177], [2.76, 8.034, 6.746], [7.625, 6.742, 5.808], [4.306, 7.941, 0.291], [2.832, 6.317, 2.046], [6.452, 0.975, 4.976], [6.982, 8.899, 0.092], [10.09, 2.958, 5.369], [9.862, 8.039, 4.209], [7.008, 8.575, 3.549], [4.295, 0.066, 6.707], [10.264, 2.054, 9.786], [3.822, 4.213, 3.816], [6.039, 3.989, 9.804], [0.557, 6.972, 1.527], [7.695, 2.759, 7.489], [1.083, 1.223, 0.661], [2.52, 9.522, 1.934], [1.326, 2.72, 3.693]]}}, "run_times": ["melt and quenches on learned NEPs in LAMMPS, and an anneal on PET-MAD-S 1.6, 6 runs (97 to 103 atoms): 5,422 to 5,824 s each on 4 vCPUs (AMD EPYC).", "r²SCAN+rVV10 relaxation in VASP, 6 runs (97 to 103 atoms): 426 to 1,822 s each on 16 vCPUs (AMD EPYC).", "r²SCAN response to a field in VASP, 4 runs (97 to 103 atoms): 1,480 to 3,195 s each on 16 vCPUs (AMD EPYC).", "r²SCAN+rVV10 force constants in VASP, 4 runs (97 to 103 atoms): 684 to 1,531 s each on 16 vCPUs (AMD EPYC).", "r²SCAN+rVV10 elastic constants in VASP, 6 runs (97 to 103 atoms): 745 to 1,542 s each on 16 vCPUs (AMD EPYC).", "HSE06 levels in VASP, 4 runs (97 to 103 atoms): 94 to 110 s each on 16 vCPUs (AMD EPYC).", "r²SCAN optical spectrum in VASP, 4 runs (97 to 103 atoms): 305 to 477 s each on 16 vCPUs (AMD EPYC).", "r²SCAN response to a field in VASP (again, by damped steps, as the Born charges had missed their sum rule), with no result: 17,952 s on 16 vCPUs (AMD EPYC).", "r²SCAN response to a field in VASP (again, by damped steps, as the Born charges had missed their sum rule) (103 atoms): 9,329 s on 16 vCPUs (AMD EPYC)."]}